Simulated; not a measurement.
{"formula": "C8H22Al2F2N2O8P2", "space_group": "P-1", "property": "spin–orbit splittings at the band edges", "method": {"name": "r²SCAN with spin–orbit coupling", "program": "dft", "known_error": "In our tests on 11 semiconductors with no atom heavier than tellurium, r²SCAN's split-off energies were typically 5% under the measured ones (in Carrier and Wei, arXiv:cond-mat/0403409), while its gaps are usually too narrow, and its spin splittings have had only one test against measurement (Sakano et al., arXiv:1205.3005)."}, "notes": ["The bands, and so the gap, were made self-consistent with spin–orbit coupling, with no atom moved.", "The crystal has an inversion, which with time reversal keeps every level twofold, so no band's spins are split.", "Coordinates of k are in the reciprocal axes of the conventional cell.", "The remaining notes are on the crystal's structure and ground state.", "The gap in r²SCAN+rVV10 is typically 20 to 30% too narrow, by our tests."], "structure": {"cell": {"a": 4.975, "b": 9.104, "c": 10.513, "alpha": 64.81, "beta": 85.12, "gamma": 77.54}, "sites": [["N", "2i", 0.0476, 0.3635, 0.1926], ["H", "2i", 0.1058, 0.7023, 0.7986], ["H", "2i", -0.0358, 0.1468, 0.4624], ["H", "2i", 0.138, 0.5941, 0.0589], ["H", "2i", 0.1743, 0.2183, 0.5413], ["H", "2i", 0.1958, 0.5169, 0.5449], ["H", "2i", 0.2181, 0.413, 0.929], ["H", "2i", 0.2311, 0.4499, 0.3107], ["H", "2i", 0.2403, 0.2967, 0.1816], ["H", "2i", 0.2342, 0.3872, 0.7258], ["H", "2i", 0.3195, 0.1374, 0.4186], ["H", "2i", 0.3756, 0.5698, 0.6505], ["Al", "2i", 0.2938, 0.8835, 0.1769], ["C", "2i", 0.0114, 0.48, 0.9363], ["C", "2i", 0.0644, 0.3831, 0.3269], ["C", "2i", 0.1362, 0.2105, 0.4441], ["C", "2i", 0.2013, 0.5156, 0.6486], ["P", "2i", 0.2981, 0.8983, 0.8746], ["O", "2i", 0.0186, 0.0513, 0.1413], ["O", "2i", 0.3701, 0.8353, 0.032], ["O", "2i", 0.4031, 0.7628, 0.8262], ["O", "2i", 0.4202, 0.0545, 0.7903], ["F", "2i", 0.23, 0.715, 0.3131]], "relaxed_in": "r²SCAN+rVV10", "starting_structure": "a measured one from the Crystallography Open Database"}, "values": {"r²SCAN_gap_without_the_coupling_eV": 6.52, "r²SCAN_gap_with_the_coupling_eV": 6.52, "valence_top_at": "zone-boundary point k = (0, 0, 0.5)", "conduction_bottom_at": "Γ", "valence_spin_splitting_meV": 0, "valence_spin_splitting_coefficient_α_eV_Å": 0, "conduction_spin_splitting_meV": 0, "conduction_spin_splitting_coefficient_α_eV_Å": 0}, "ground_state": {"method": "r²SCAN+rVV10", "program": "dft", "energy_above_hull_meV_per_atom": 66, "magnetic_order": "none"}, "notes_on_the_results": {"notes": ["Without the coupling, neither edge is a threefold level that lies clear of the other bands, so no split-off energy is given.", "The remaining notes are on the crystal's structure and ground state.", "Its volume ends 5% smaller than in the measured structure from which it began. The calculation leaves out thermal and zero-point expansion."]}, "run_times": {"this_property": ["r²SCAN single point, 2 runs (46 atoms): 8 s (30 k-points) and 23 s (112 k-points) on 16 vCPUs (AMD EPYC).", "r²SCAN single point with band energies, 2 runs (46 atoms, 30 k-points): 7 s (bands at 14 k-points) and 20 s (bands at 114 k-points) on 16 vCPUs (AMD EPYC).", "r²SCAN+SOC single point with band energies (46 atoms, 30 k-points, with a search for the band edges over many further k-points): 23 s on 16 vCPUs (AMD EPYC).", "Together these used 22 vCPU-minutes."]}}